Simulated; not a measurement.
{"formula": "LaMn3Sc4O12", "space_group": "Im-3", "property": "altermagnetism and spin splitting", "method": {"name": "r²SCAN+U (U = 1.7 eV on Mn)", "program": "dft", "known_error": "Its classing of a given order agreed with a second analysis for all 137 antiferromagnets in our tests, so it is as sure as the calculated order and structure."}, "notes": ["In the calculated order, spins are opposed in all of the Mn–Mn pairs at 3.86 Å and in none at 5.45 Å. The real crystal's pattern can be another.", "The remaining notes are on the crystal's structure and ground state.", "In our tests on oxides, the gap in r²SCAN with a U missed measured ones by 0.5 eV on average, and was about as often too wide as too narrow.", "r²SCAN+U can choose the wrong magnetic order, or give one to a crystal that really has none."], "values": {"is_altermagnet": false, "largest_spin_moment_within_a_sphere_μB": 3.35}, "structure": {"cell": {"a": 7.711}, "sites": [["La", "2a", 0, 0, 0], ["Mn", "6b", 0, 0.5, 0.5], ["Sc", "8c", 0.25, 0.25, 0.25], ["O", "24g", 0, 0.1655, 0.3131]], "relaxed_in": "r²SCAN+U (U = 1.7 eV on Mn)", "starting_structure": "a calculated one from the Alexandria database"}, "ground_state": {"method": "r²SCAN+U", "program": "dft", "energy_above_hull_meV_per_atom": 52, "magnetic_order": "antiferromagnetic"}, "notes_on_the_results": {"notes": ["It isn't an altermagnet, since a translation takes one spin's atoms to the other's, which makes the two spins' bands the same at every k-point. None of the orders that were searched is one."]}}